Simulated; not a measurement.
{"formula": "TaCl3", "space_group": "C2/m", "property": "relaxed structure and ground state", "method": {"name": "r²SCAN+rVV10", "program": "dft", "spin_orbit_shift_from": {"band gap": "r²SCAN+rVV10+SOC", "formation energy": "r²SCAN+rVV10+SOC"}, "in_general": "The crystal is relaxed with density functional theory in a plane-wave PAW code, using r²SCAN+rVV10, with spin. That is r²SCAN, a meta-GGA functional, with the nonlocal rVV10 term for dispersion forces. DFT starts from a learned potential's guess (PET-MAD or PET-OMat) where that lies near the starting structure, and from the starting structure too where the guess goes far. A few collinear magnetic orders are tried wherever a moment survives, and the relaxation keeps the starting symmetry unless such an order lowers it. All this is at 0 K, for perfectly ordered crystals, without zero-point energy, spin–orbit coupling or a Hubbard U.", "caveats": ["We have no measured structure of TaCl₃. This layered one is hypothetical, and may not be the solid that was measured."]}, "structure": {"cell": {"a": 6.142, "b": 9.821, "c": 6.362, "beta": 106.49}, "sites": [["Ta", "4g", 0, 0.1328, 0], ["Cl", "4i", 0.2571, 0, 0.2802], ["Cl", "8j", 0.2377, 0.3311, 0.2212]], "relaxed_in": "r²SCAN+rVV10", "starting_structure": "a calculated one from the Alexandria database", "before_relaxation": {"space_group": "C2/m", "cell": {"a": 6.27, "b": 9.908, "c": 7.111, "beta": 105.27}, "sites": [["Ta", "4g", 0, 0.1333, 0], ["Cl", "4i", 0.2424, 0, 0.2536], ["Cl", "8j", 0.2338, 0.3306, 0.1957]]}}, "values": {"volume_Å3_per_atom": 23.0, "density_g_per_cm3": 5.19, "formation_energy_eV_per_atom": -1.499, "cohesive_energy_eV_per_atom": 4.57, "band_gap_eV": 0.52, "least_direct_gap_eV": 0.61, "formation_energy_with_spin_orbit_eV_per_atom": -1.495, "band_gap_with_spin_orbit_eV": 0.54, "magnetic_order": "none"}, "notes_on_the_results": {"notes": ["Relaxed TaCl₃: space group C2/m, 8 atoms in the primitive cell, 23.00 Å³ per atom, 5.19 g/cm³", "Neighbours: Ta has 6 Cl (2 at 2.40, 2 at 2.45 and 2 at 2.60 Å) and 1 Ta at 2.61 Å [TaCl₆ octahedron, angles 81 to 114°]. Cl1 has 2 Ta at 2.40 Å (66° apart). Cl2 has 2 Ta at 2.45 and 2.60 Å (99° apart).", "The strongest bonds, judged by their lengths, form layers, and the shortest contact between those is Cl–Cl at 3.46 Å.", "DFT ends in this structure both from the starting structure and from a learned potential's guess.", "Formation energy: −1.499 eV per atom, from bcc Ta (space group Im-3m) and Cl₂ molecules.", "Cohesive energy: 4.57 eV per atom, from free atoms. The elements' own are Ta 8.34, Cl 1.31. The calculated values leave out spin–orbit coupling, which lowers the cohesive energy of this crystal by 0.14 eV per atom, to 4.43. That estimate combines the change in its formation energy with those in the elements' own cohesive energies.", "Magnetism: no moments. No lower state came from starting with parallel or opposed spins.", "Band gap (r²SCAN+rVV10): 0.52 eV, indirect, from the zone-boundary point k = (0, 1, 0) to a point near k = (0.75, 0, −0.38). The least direct gap is 0.61 eV, at the zone-boundary point k = (0, 1, 0). Here k is in the reciprocal axes of the conventional cell.", "Band gap in r²SCAN+rVV10, with spin–orbit coupling: 0.54 eV, against 0.52 eV without it. With it the least direct gap is 0.63 eV.", "In r²SCAN+rVV10 the coupling raises the formation energy by 0.004 eV per atom, to −1.495."]}, "run_times": {"this_calculation": ["The learned potential PET-MAD, first guess at the structure, which DFT may not use (8 atoms): 10 s on 4 vCPUs (AMD EPYC).", "r²SCAN+rVV10 single point, 7 runs (8 atoms): from 6 s (240 k-points) to 17 s (48 k-points, spin-polarised) on 4 vCPUs (AMD EPYC), summing to 73 s.", "r²SCAN+rVV10 relaxation, 2 runs (8 atoms): 8 s (216 k-points, 2 steps) and 13 s (100 k-points, 9 steps) on 16 vCPUs.", "r²SCAN+rVV10 relaxation, 2 runs (8 atoms): 13 s (48 k-points, 6 steps) and 22 s (60 k-points, 4 steps) on 4 vCPUs (AMD EPYC).", "r²SCAN+rVV10 single point with band energies (8 atoms, 135 k-points, bands at 195 k-points): 7 s on 16 vCPUs (AMD EPYC).", "r²SCAN+rVV10 single point with band energies, 2 runs (8 atoms, 135 k-points): 8 s (bands at 11 k-points) and 16 s (bands at 24 k-points) on 4 vCPUs (AMD EPYC).", "r²SCAN+rVV10+SOC single point with band energies (8 atoms, 64 k-points, bands at 12 k-points): 6 s on 16 vCPUs (AMD EPYC).", "Together these used 19 vCPU-minutes."]}}